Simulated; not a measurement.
{"step": "SiF2N(CH3)2* → SiFN(CH3)2* + F*", "face": "C49-TiSi₂(021)", "about": "Part of a network of reactions for the thermal atomic layer deposition of TiSi2 on itself. The slab was cut from the crystal at rev-vdW-DF2's lattice (a = 3.537, b = 13.585, c = 3.572 Å), and is 8.6 Å thick, with its lowest 56% of atoms held and Si outermost. In rev-vdW-DF2 it had the lowest surface energy, by only 0.1%, of 34 endings of 9 low-index faces that aren't polar, each in its smallest cell, at chemical potentials midway between those of the film's equilibria with its two neighbouring solids. In rev-vdW-DF2's tests of this slab with Cl, CO and an adatom, a finer k-mesh than the energies' moved an energy of adsorption by up to 0.010 eV (0.7%), a wider cell (where the site was the same) by 0.01 eV (0.8%), and more held layers by 0.04 eV (3.3%), where the percentages are of those energies' mean size. By rev-vdW-DF2's static energies this ending would take up more Si even at the film's Si-poor limit, so a lone fragment here binds to a face that would probably be partly covered. The solid TiSi2 of a cycle's reactions is the usual form, against which this one's static energy is -0.015 eV an atom in rev-vdW-DF2. The film is taken to be this form of the crystal, though it may grow in another, or be amorphous.", "method": "Plane-wave PAW DFT in our DFT code. rev-vdW-DF2 made the structures and vibrations, from starts that learned potentials proposed, and r²SCAN+rVV10, optB88-vdW and RPBE are single points on those structures. optB88-vdW is close kin to rev-vdW-DF2, so their agreement shows little, and RPBE has no dispersion, so it binds large fragments too weakly. A star marks what is adsorbed. Each fragment is alone in its cell on a clean face, where a film that grows is crowded and rough. Energies are electronic, with no zero-point energy unless they say so. The slab is Ti30Si60, with its lowest 50 atoms held, in a cell of 1.36 nm² by 25 Å, with a dipole correction. Its k-mesh is 2×2 shifted for structures and 3×3 for energies, which are extrapolated from a Gaussian smearing of 0.2 eV. Each energy had a search for lower electronic states. rev-vdW-DF2's also tested for a magnet, and the other methods have spin only where it found one. Wavenumbers are with the slab held still, so by the reduced mass the stretch of a bond to one of its atoms is too low, by up to about half where that atom is much the lighter. Reactants and products are each at their lowest found, and apart, from runs that aren't among those timed here. Atoms count as bonded within 1.22 times the sum of their covalent radii plus 0.1 Å, and hollows of different stacking aren't told apart.", "search": "The learned potential PET-MAD began 18 scans and 40 guesses with the bonds half made, and refined the lowest, which it also tried at 24 other places. Another learned potential climbed from 32 copies of the lowest tops. DFT tried 4 of the lowest paths, and a lower one may exist. Moves between sites and conformers are taken to be faster than the step. One calculator jumped between all these structures, which is the likely cause of any warning on its trajectory's energy.", "known_errors": ["Against 15 barriers of small molecules on Ru, Rh, Ir and NiAl, derived from measurements (three are those of functionals that match molecular beams, one of them RPBE), the mean absolute error was 0.41 eV (46% of the mean size) in rev-vdW-DF2, 0.50 (55%) in r²SCAN+rVV10, 0.35 (39%) in optB88-vdW and 0.16 (18%) in RPBE. On average rev-vdW-DF2 put the 7 from the gas 0.56 eV (77%) too low, the 5 splittings on the surface 0.29 eV (31%) too low and the 3 recombinations 0.28 eV (22%) too high. In rev-vdW-DF2, 29 differences between them of over 0.2 eV (0.87 on average) were 58% off, and 86% had the right sign. So rev-vdW-DF2 missed our pass mark (0.2 eV and 25%, with differences under 50% off and 85% right in sign). RPBE met it. Trends between faces are barely tested. No measured case had a halogen, a precursor or a large ligand, or was on Mo or a silicide.", "A random 162 steps were searched again on PET-MAD alone, about three times as hard and from another seed. In rev-vdW-DF2 its top was over 0.1 eV lower (about 14% of a typical barrier) in 24, and that much higher in 11. Only 10 of the lower ones were converged saddles that lead to the products, and those were at most 0.5 eV lower.", "As a test of the program alone, VASP made r²SCAN+rVV10 single points on the same structures for 1099 steps of smaller fragments without spin. Its barriers differed from our DFT code's by a mean 0.004 eV (0.6% of their mean size), and by at most 0.03."], "outcome": "The top is a saddle that was converged on DFT's forces, with a negative curvature along its mode. DFT relaxations from its two sides gave the structures before and after it. Those could stop at 0.05 eV/Å, so either may be a shelf and no true minimum.", "top_above_the_reactants_eV": {"rev-vdW-DF2": 0.53, "r²SCAN+rVV10": 0.59, "optB88-vdW": 0.59, "RPBE": 0.38, "range": "0.21 eV, 40% of their mean size (0.06 eV without RPBE)"}, "reaction_energy_eV": {"rev-vdW-DF2": 0.08, "r²SCAN+rVV10": 0.03, "optB88-vdW": 0.15, "RPBE": -0.03, "range": "0.18 eV, of values near zero (0.12 eV without RPBE)", "signs": "too near zero to tell"}, "rates": {"about": "By transition-state theory, at kT/h over the highest in free energy of the top and the two sides, with no tunnelling, diffusion or count of equivalent paths. Where two fragments meet, a constant is per site, and is to be multiplied by both coverages. The adsorbate's atoms vibrate harmonically on a rigid slab, with imaginary modes and those under 50 cm⁻¹ raised to that, which understates the entropy of what is loosely bound.", "°C": [200, 300, 400], "forward": {"rev-vdW-DF2_zero_point_change_to_the_top_eV": -0.04, "rev-vdW-DF2_prefactor_over_the_top_at_300_°C_per_s": "5.9e+12", "log10_rate_constant_per_s": {"rev-vdW-DF2": [7.5, 8.5, 9.1], "r²SCAN+rVV10": [6.8, 7.9, 8.7], "optB88-vdW": [6.8, 7.9, 8.7], "RPBE": [9.0, 9.7, 10.2], "range": [2.2, 1.8, 1.5], "range_without_RPBE": [0.7, 0.6, 0.4]}}, "backward": {"rev-vdW-DF2_zero_point_change_to_the_top_eV": -0.01, "rev-vdW-DF2_prefactor_over_the_top_at_300_°C_per_s": "5.1e+12", "log10_rate_constant_per_s": {"rev-vdW-DF2": [8.0, 8.8, 9.4], "r²SCAN+rVV10": [6.8, 7.8, 8.6], "optB88-vdW": [8.1, 8.9, 9.5], "RPBE": [8.4, 9.1, 9.7], "range": [1.6, 1.3, 1.1], "range_without_RPBE": [1.3, 1.1, 0.9]}}}, "in_rev-vdW-DF2": {"apart": {"SiF2N(CH3)2*": "N to 1 Si; Si to 1 Si and 1 Ti", "SiFN(CH3)2*": "N to 1 Si; Si to 2 Si and 1 Ti", "F*": "F to 1 Si and 1 Ti"}, "along_the_path": {"before": {"eV_against_the_top_on_the_structures_mesh": -0.51, "parting_Si10–F12_Å": 1.64, "bonded": "N to 1 Si; Si to 1 Si and 1 Ti"}, "top": {"eV_against_the_top_on_the_structures_mesh": 0.0, "parting_Si10–F12_Å": 2.2, "bonded": "N to 1 Si; Si to 3 Si and 1 Ti; F to 1 Si"}, "after": {"eV_against_the_top_on_the_structures_mesh": -0.23, "parting_Si10–F12_Å": 3.15, "bonded": "N to 1 Si; Si to 2 Si and 1 Ti; F to 1 Si"}}, "at_the_top": {"bonds_to_the_slab_Å": {"N5–Si(s)": [2.0], "Si10–Ti(s)": [2.48], "Si10–Si(s)": [2.66, 2.7, 2.91], "F12–Si(s)": [1.77]}, "own_bonds_Å": {"C1–N5": 1.49, "N5–C6": 1.49, "N5–Si10": 1.88, "Si10–F11": 1.61, "Si10–F12": 2.2}, "bader_charge_e": -0.99, "bader_charges_e": {"C1": 0.29, "N5": -1.5, "C6": 0.28, "Si10": 1.49, "F11": -0.85, "F12": -0.88}, "work_function_eV": {"clean": 4.95, "with_it": 4.45}, "d_band_centre_of_the_bonded_atoms_when_clean_eV": 1.01, "largest_move_of_a_slab_atom_Å": 0.11, "wavenumbers_cm-1": "184i 75 98 101 156 172 181 188 202 218 228 280 310 384 435 487 539 821 872 998 1073 1091 1143 1203 1384 1411 1423 1427 1445 1447 2930 2941 3005 3012 3023 3051", "structure_Å": "C1 0.00 0.00 2.81; H2 0.19 -0.95 2.30; H3 -1.07 0.06 3.07; H4 0.61 0.05 3.72; N5 0.33 1.15 1.91; C6 -0.13 2.40 2.57; H7 -1.21 2.35 2.74; H8 0.08 3.27 1.92; H9 0.40 2.53 3.53; Si10 2.05 1.24 1.17; F11 2.90 1.67 2.48; F12 2.51 -0.84 1.74; Si(s) -0.38 0.81 0.07; Ti(s) 2.02 0.87 -1.28; Si(s) 1.91 3.48 -0.25; Si(s) 2.28 -1.46 0.10"}}, "run_times": ["a search for a fragment's poses with the learned potential PET-MAD (102 atoms): 723 s on 16 vCPUs (AMD EPYC).", "a search for a step's saddles with the learned potential PET-MAD (102 atoms): 1,159 s on 16 vCPUs (Intel Xeon).", "rev-vdW-DF2 search for a saddle and its ends in our DFT code, with the learned potential PET-MAD choosing the steps, 2 runs (102 atoms): 433 to 975 s each on 16 vCPUs (AMD EPYC, Intel Xeon).", "rev-vdW-DF2 relaxation of a slab in our DFT code (90 atoms): 52 s on 16 vCPUs (Intel Xeon).", "rev-vdW-DF2 single point on a slab in our DFT code, with a search for lower electronic states, 3 runs (90 to 102 atoms): 31 to 1,043 s each on 16 vCPUs (AMD EPYC, Intel Xeon).", "r²SCAN+rVV10 single point on a slab in our DFT code, with a search for lower electronic states, 2 runs (90 to 102 atoms): 119 to 175 s each on 16 vCPUs (AMD EPYC).", "optB88-vdW single point on a slab in our DFT code, with a search for lower electronic states, 2 runs (90 to 102 atoms): 33 to 95 s each on 16 vCPUs (AMD EPYC).", "RPBE single point on a slab in our DFT code, with a search for lower electronic states, 2 runs (90 to 102 atoms): 44 to 77 s each on 16 vCPUs (AMD EPYC, Intel Xeon).", "searches for saddles and their ends with a learned potential, and not DFT (102 atoms): 25 s on one shared H100.", "rev-vdW-DF2 force constants of an adsorbate by finite differences in our DFT code, 2 runs (102 atoms): 844 to 953 s each on 16 vCPUs (AMD EPYC, Intel Xeon)."]}